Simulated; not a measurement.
{"series": "Guests put into the same voids of amorphous Ru₈₀P₂₀, in which only the guest changes", "guest": "Mg", "host": "amorphous Ru₈₀P₂₀", "what": "One extra Mg atom, put in turn into each cell's roomiest void and the roomiest that lies 4.5 Å or more from that, and the lowest way that was found out of the place in which it comes to rest. That can be the site of a host atom, which it has pushed away. These are single hops, often uphill or with neighbours moving too, and not a path across the film.", "method": "Plane-wave PAW DFT in our DFT code, in neutral cells at the host's own lattice, with a Gaussian smearing of 0.1 eV and no vibrational terms. r²SCAN relaxed the atoms to about 0.025 eV/Å, and ran climbing-image elastic bands to 0.06, at the one k-point (¼, ¼, ¼) and without the program's default test that a top has only one unstable direction. Its energies are single points with a search for lower electronic states, on a shifted 2×2×2 mesh, with a smooth cutoff centred on 510 eV, and are extrapolated to no smearing. PBEsol and RPBE have the same structures, scaled to the host's volume in that functional, with no relaxation or search of their own, so a very low barrier can come out negative. They start from r²SCAN's state, or for a foreign guest from V to Ni afresh, with a moment on it.", "search": "The learned potential PET-MAD-S 1.6 let the guest fall, up to six times, to any lower state that it found within 2 Å or behind a barrier under 0.3 eV. It then pulled it in up to 16 directions until it rested in a well 2 Å or more away, and relaxed up to six of those paths. r²SCAN ran up to four of the lowest. From r²SCAN's start, another learned potential then made bands to up to 32 points around the guest, and r²SCAN ran up to three of the lowest. Where r²SCAN met a lower start, both searches proposed again from there, for up to six rounds in all. r²SCAN's lowest band from the last start that moves the guest 1.8 Å or more is given, with any that ends in a well preferred.", "definitions": "The solution energy is the cell's with the guest, less the host's and that of an atom of the guest's element. Where the host relaxed to a lower state once the guest was taken out, that state is the reference (host_settled_by_eV). The barrier is the path's top over its start, and the top over the element is the sum of those two. Any settling of the glass along the path counts in its top and end. An element's reference is its crystal, relaxed in each functional: hexagonal close-packed Mg. A rate is (kT/h) exp(−barrier/kT), with that prefactor assumed, for a guest that is already at the start. It ignores the hop back, and so is no rate of diffusion. Neighbours lie within 0.45 Å of the sum of the two covalent radii. Charges and volumes are Bader's, and are null where the program warned of unstable basins at or beside the guest, and for Be, whose charges proved erratic. Moments are Hirshfeld's, and in a host that is otherwise no magnet a small one on the cell alone may be an artefact. atoms_near lists those within 3.6 Å of the guest, by their x, y and z from it in Å. band is at the one k-point, and gives each image's distance of the guest from its start in Å, and its energy in eV. Of the other bands, an unfinished one was usually stopped as too high, so its top is no saddle, and one to no well ends under 0.05 eV below its top. band's_warnings are the program's own codes. estimated_change_at_a_relaxed_volume_eV comes from the pressures and the bulk modulus, and isn't included in any value.", "lab_check": "This missed its check. In 16 scored cases in Pd–Cu–Si and Fe–Ni–B glasses, the main method's mean barrier was on average 58% from the measured activation energy of diffusion (as tabulated by Faupel et al., Rev. Mod. Phys., 2003), and too low in all, where our mark was 25%. So these single hops' barriers and rates shouldn't be taken for those of long-range diffusion. Changes between guests in one glass were off by a mean of 0.84 eV, or 95% of their measured size, and 29 of the 45 over 0.3 eV had the right sign. No solution energy was checked.", "known_errors": "Sites differ, so in nitrides and carbides a case's mean solution energy has a standard error of about 0.24 eV (34% of its typical size), and its mean barrier one of 0.23 eV (18%). In other hosts those are 0.16 eV (26%) and 0.18 eV (16%). A missed path leaves a barrier too high, and a missed site leaves a solution energy too high and usually its barrier too low. A settling of the glass that no run exposed counts as binding, and leaves a solution energy too low. The later rounds of the search lowered the first round's top by over 0.1 eV in 161 of 791 voids. In 5% of hops the motion across the top is chiefly the host's, so the barrier of the guest's own step may differ. In 15 cases, a search twice as hard from another seed moved 90 solution energies by a mean of 0.24 eV (31% of their mean size): 22 down and 14 up by over 0.1 eV, and at worst by 2.0. It moved 88 barriers by a mean of 0.29 eV (22% of their mean size): 22 down and 24 up by over 0.1 eV, and at worst by 2.5. It moved those 15 cases' mean barriers by a mean of 0.16 eV (12% of their mean size). Going from the one k-point to the mesh moved 1309 barriers of voids and vacancies by a mean of 0.05 eV (5% of their mean size), and a 3×3×3 mesh then moved 16 voids' barriers by a mean of 0.02 eV (1% of their mean size). VASP's r²SCAN, on the same structures, differed from 23 barriers by a mean of 0.005 eV (0.5% of their mean size). The test of a top's order left 13 voids' barriers unchanged, 12 of them in metallic glasses. Three more, in trial cells of nitrides, gave no comparison, as the repeat found a lower start. No larger cell was tried.", "the_host": {"cells": "3 periodic cells with no surface, chosen from four or five for a low energy and no strong Bragg peak, though so small a cell can be partly ordered or demixed. Learned potentials quenched them from the melt (NEP89, under 1 GPa, at about 2 and 40 K/ps). The learned PET-MAD-S 1.6 annealed each briefly and kept whichever of 500 or more local disturbances, swaps of unlike atoms among them, lowered it, and r²SCAN relaxed it to about zero stress. Such a glass can still settle further, and a deposited film can be more porous, less pure or crystalline.", "atoms_in_a_cell": {"P": 20, "Ru": 80}, "in_r²SCAN_without_spin": {"density_g_cm3": 10.66, "one_cell's_rough_bulk_modulus_GPa": 290, "states_at_the_Fermi_level_per_eV_and_atom": 0.82, "mean_Bader_charges_e": {"P": -0.18, "Ru": 0.04}}}, "over_the_voids": {"solution_energy_eV": {"count": 6, "r²SCAN's_range": [-0.07], "r²SCAN's_standard_error": 0.21, "methods'_agreement_beyond_0.05_eV": {"on_each_member's_sign": {"agree": 5, "disagree": 0, "too_close_to_tell": 1}, "on_each_pair's_order": {"agree": 14, "disagree": 0, "too_close_to_tell": 1}}}, "barrier_eV": {"count": 6, "mean": {"r²SCAN": 1.34, "PBEsol": 1.43, "RPBE": 1.22}, "r²SCAN's_range": [2.34], "r²SCAN's_standard_error": 0.25, "methods'_agreement_beyond_0.05_eV": {"on_each_member's_sign": {"agree": 6, "disagree": 0}, "on_each_pair's_order": {"agree": 14, "disagree": 0, "too_close_to_tell": 1}}}, "top_over_the_element_eV": {"count": 6, "mean": {"r²SCAN": 1.85, "PBEsol": 1.94, "RPBE": 1.72}, "r²SCAN's_range": [1.11], "r²SCAN's_standard_error": 0.29, "methods'_agreement_beyond_0.05_eV": {"on_each_member's_sign": {"agree": 6, "disagree": 0}, "on_each_pair's_order": {"agree": 13, "disagree": 0, "too_close_to_tell": 2}}}}, "voids": [{"cell": 1, "took_the_site_of_a_host_atom": "Ru", "solution_energy_eV": {"r²SCAN": -0.07, "RPBE": -0.06}, "barrier_eV": {"r²SCAN": 2.34, "PBEsol": 2.61, "RPBE": 2.19}, "top_over_the_element_eV": {"r²SCAN": 2.26, "PBEsol": 2.63, "RPBE": 2.13}, "end_over_start_eV": {"r²SCAN": 1.27, "PBEsol": 1.53, "RPBE": 1.23}, "log10_of_the_hop's_rate_per_s": {"100 °C": {"r²SCAN": -18.7, "PBEsol": -22.4, "RPBE": -16.7, "spread": 5.7}, "400 °C": {"r²SCAN": -4.4, "PBEsol": -6.4, "RPBE": -3.2, "spread": 3.2}}, "in_r²SCAN": {"start's_distance_from_the_void_Å": 2.1, "at_the_start": {"neighbours": {"P": {"count": 2, "shortest_Å": 2.56, "mean_Å": 2.57}, "Ru": {"count": 9, "shortest_Å": 2.56, "mean_Å": 2.76}}, "charge_e": 1.6, "volume_Å³": 4.9, "moment_μB": 0.0}, "host_atoms_displaced_over_1_Å_at_the_start": {"P": 1, "Ru": 4}, "rise_in_the_cell's_pressure_on_insertion_GPa": 3.47, "estimated_change_at_a_relaxed_volume_eV": {"solution_energy": -0.18, "barrier": -0.29}, "at_the_top": {"neighbours": {"P": {"count": 2, "shortest_Å": 2.6, "mean_Å": 2.62}, "Ru": {"count": 10, "shortest_Å": 2.56, "mean_Å": 2.92}}, "charge_e": 1.61, "volume_Å³": 5.5, "moment_μB": 0.0}, "moving_most_across_the_top": "Ru, 3.1 Å from the guest", "at_the_end": {"neighbours": {"P": {"count": 3, "shortest_Å": 2.57, "mean_Å": 2.75}, "Ru": {"count": 12, "shortest_Å": 2.57, "mean_Å": 2.89}}, "charge_e": 1.63, "volume_Å³": 4.9, "moment_μB": 0.0}, "jump_Å": 2.48, "neighbours_left_behind": 4, "other_atoms_that_moved_over_1_Å": ["Ru 2.7", "P 1.2"], "band": [[0.0, 0.0], [0.1, 0.36], [0.3, 1.98], [0.6, 2.54], [1.9, 2.0], [2.5, 1.9], [2.5, 1.47]], "other_bands'_tops_eV": ["3.38", "3.10 (to no well)", "3.84 (unfinished)", "3.93 (unfinished)", "4.50 (unfinished)"], "moved_with_spin": false, "rise_in_the_cell's_pressure_from_start_to_top_GPa": 2.14}}, {"cell": 1, "doubts": ["Some of these results are doubtful; see the notes after them."], "solution_energy_eV": {"r²SCAN": 0.21, "PBEsol": 0.34, "RPBE": 0.29}, "barrier_eV": {"r²SCAN": 1.27, "PBEsol": 1.19, "RPBE": 1.12}, "top_over_the_element_eV": {"r²SCAN": 1.48, "PBEsol": 1.53, "RPBE": 1.41}, "end_over_start_eV": {"r²SCAN": 0.87, "PBEsol": 0.86, "RPBE": 0.77}, "log10_of_the_hop's_rate_per_s": {"100 °C": {"r²SCAN": -4.2, "PBEsol": -3.2, "RPBE": -2.2, "spread": 2.0}, "400 °C": {"r²SCAN": 3.7, "PBEsol": 4.2, "RPBE": 4.8, "spread": 1.1}}, "in_r²SCAN": {"start's_distance_from_the_void_Å": 0.8, "at_the_start": {"neighbours": {"P": {"count": 2, "shortest_Å": 2.48, "mean_Å": 2.51}, "Ru": {"count": 9, "shortest_Å": 2.46, "mean_Å": 2.62}}, "charge_e": 1.6, "volume_Å³": 4.4, "moment_μB": 0.0, "atoms_near": "Ru -0.20 2.22 -1.04; P 0.47 -2.39 0.45; Ru -0.77 -1.18 2.11; Ru -1.72 -1.82 -0.44; P 1.19 1.95 1.14; Ru 1.73 -1.50 -1.27; Ru -0.38 0.06 -2.59; Ru -1.16 1.70 1.62; Ru 2.38 0.96 -0.58; Ru 2.05 -1.02 1.56; Ru -2.58 0.72 -0.83; P -2.84 -0.20 1.27"}, "host_atoms_displaced_over_1_Å_at_the_start": {"Ru": 2}, "rise_in_the_cell's_pressure_on_insertion_GPa": 3.11, "estimated_change_at_a_relaxed_volume_eV": {"solution_energy": -0.15, "barrier": -0.09}, "at_the_top": {"neighbours": {"P": {"count": 2, "shortest_Å": 2.49, "mean_Å": 2.5}, "Ru": {"count": 10, "shortest_Å": 2.57, "mean_Å": 2.86}}, "charge_e": 1.62, "volume_Å³": 5.0, "moment_μB": 0.0, "atoms_near": "P 0.14 2.22 -1.11; P 0.92 -0.91 2.16; Ru -0.49 -1.94 -1.61; Ru -1.47 -0.23 2.27; Ru 1.58 2.12 0.81; Ru 1.43 -2.40 0.29; Ru -2.30 1.41 -0.94; Ru -2.76 -0.95 -0.01; Ru -1.16 2.29 1.40; Ru 1.91 -0.29 -2.27; Ru -0.39 0.77 -2.88; Ru 3.01 -0.25 0.07; P -2.00 -0.82 -2.80; Ru 0.39 1.26 3.33"}, "moving_most_across_the_top": "Ru, 4.9 Å from the guest", "at_the_end": {"neighbours": {"P": {"count": 2, "shortest_Å": 2.49, "mean_Å": 2.5}, "Ru": {"count": 10, "shortest_Å": 2.58, "mean_Å": 2.87}}, "charge_e": 1.62, "volume_Å³": 5.0, "moment_μB": 0.0}, "jump_Å": 2.14, "neighbours_left_behind": 4, "other_atoms_that_moved_over_1_Å": ["Ru 2.5", "Ru 2.5", "Ru 1.4", "Ru 1.3", "P 1.1"], "band": [[0.0, 0.0], [0.2, 0.41], [0.5], [0.7, 1.16], [1.5, 0.92], [1.7, 0.86], [1.7, 0.82], [1.8, 0.78], [1.9, 1.1], [2.1, 1.24], [2.1, 0.92]], "other_bands'_tops_eV": ["1.51 (unfinished)", "1.58 (unfinished)", "1.69 (unfinished)", "2.25 (unfinished)"], "moved_with_spin": false}, "notes_on_the_results": {"doubts": ["The motion across the top is chiefly that of other atoms, so the barrier of the hopping atom's own step may differ."]}}, {"cell": 2, "doubts": ["Some of these results are doubtful; see the notes after them."], "solution_energy_eV": {"r²SCAN": 0.79, "PBEsol": 0.8, "RPBE": 0.77}, "barrier_eV": {"r²SCAN": 0.95, "PBEsol": 1.07, "RPBE": 0.78}, "top_over_the_element_eV": {"r²SCAN": 1.74, "PBEsol": 1.87, "RPBE": 1.56}, "end_over_start_eV": {"r²SCAN": 0.94, "PBEsol": 1.09, "RPBE": 0.8}, "log10_of_the_hop's_rate_per_s": {"100 °C": {"r²SCAN": 0.1, "PBEsol": -1.6, "RPBE": 2.3, "spread": 3.9}, "400 °C": {"r²SCAN": 6.1, "PBEsol": 5.1, "RPBE": 7.3, "spread": 2.2}}, "in_r²SCAN": {"start's_distance_from_the_void_Å": 0.8, "at_the_start": {"neighbours": {"P": {"count": 4, "shortest_Å": 2.45, "mean_Å": 2.7}, "Ru": {"count": 9, "shortest_Å": 2.45, "mean_Å": 2.69}}, "charge_e": 1.61, "volume_Å³": 4.5, "moment_μB": 0.0}, "host_atoms_displaced_over_1_Å_at_the_start": {}, "rise_in_the_cell's_pressure_on_insertion_GPa": 2.61, "estimated_change_at_a_relaxed_volume_eV": {"solution_energy": -0.1, "barrier": -0.23}, "at_the_top": {"neighbours": {"P": {"count": 2, "shortest_Å": 2.59, "mean_Å": 2.66}, "Ru": {"count": 7, "shortest_Å": 2.47, "mean_Å": 2.78}}, "charge_e": 1.59, "volume_Å³": 5.4, "moment_μB": 0.0, "atoms_near": "Ru -0.60 -1.79 1.59; Ru -0.72 -0.31 -2.38; P 1.86 1.21 1.34; P 1.69 0.16 -2.12; Ru 1.05 2.46 -0.63; Ru -0.31 1.55 2.25; Ru -2.76 -1.05 0.36; Ru -0.88 -2.67 -1.01; Ru 2.19 -1.03 1.82; P -2.28 2.08 0.53; Ru 3.26 0.74 -0.43; Ru -2.99 0.90 -1.27; Ru 1.30 -3.23 0.83"}, "moving_most_across_the_top": "the guest", "at_the_end": {"neighbours": {"P": {"count": 2, "shortest_Å": 2.67, "mean_Å": 2.68}, "Ru": {"count": 8, "shortest_Å": 2.53, "mean_Å": 2.81}}, "charge_e": 1.59, "volume_Å³": 5.3, "moment_μB": 0.0}, "jump_Å": 2.07, "neighbours_left_behind": 7, "other_atoms_that_moved_over_1_Å": ["P 2.1", "P 1.2", "Ru 1.1"], "band": [[0.0, 0.0], [0.1, 0.06], [0.1, 0.13], [0.2, 0.42], [0.4, 0.58], [0.4, 0.68], [0.4, 0.88], [0.4, 1.04], [0.6, 1.03], [1.4], [2.1, 1.09]], "other_bands'_tops_eV": ["1.90 (unfinished)", "2.06 (unfinished)", "2.19 (unfinished)", "2.33 (unfinished)"], "moved_with_spin": false, "rise_in_the_cell's_pressure_from_start_to_top_GPa": 2.12}, "notes_on_the_results": {"doubts": ["The end lies under 0.05 eV below the top, on the band or in the single points, so the guest may fall straight back."]}}, {"cell": 2, "took_the_site_of_a_host_atom": "Ru", "barrier_eV": {"PBEsol": 1.95, "RPBE": 1.71}, "end_over_start_eV": {"PBEsol": 1.58, "RPBE": 1.21}, "log10_of_the_hop's_rate_per_s": {"100 °C": {"r²SCAN": -11.0, "PBEsol": -13.4, "RPBE": -10.2, "spread": 3.2}, "400 °C": {"r²SCAN": -0.1, "PBEsol": -1.4, "RPBE": 0.3, "spread": 1.7}}, "in_r²SCAN": {"start's_distance_from_the_void_Å": 1.6, "at_the_start": {"neighbours": {"P": {"count": 1, "shortest_Å": 2.62, "mean_Å": 2.62}, "Ru": {"count": 10, "shortest_Å": 2.47, "mean_Å": 2.81}}, "charge_e": 1.6, "volume_Å³": 5.1, "moment_μB": 0.0}, "host_atoms_displaced_over_1_Å_at_the_start": {"P": 1, "Ru": 2}, "rise_in_the_cell's_pressure_on_insertion_GPa": 2.82, "estimated_change_at_a_relaxed_volume_eV": {"solution_energy": -0.11, "barrier": -0.11}, "at_the_top": {"neighbours": {"P": {"count": 1, "shortest_Å": 2.52, "mean_Å": 2.52}, "Ru": {"count": 9, "shortest_Å": 2.53, "mean_Å": 2.72}}, "charge_e": 1.58, "volume_Å³": 4.9, "moment_μB": 0.0, "atoms_near": "P -1.86 -1.42 -0.94; Ru 2.39 0.77 0.24; Ru -0.19 1.64 -1.97; Ru -2.18 -0.72 1.21; Ru 1.05 -2.26 0.82; Ru -1.14 2.16 0.99; Ru 1.81 -1.26 -1.60; Ru 0.00 -1.06 2.60; Ru -0.76 -0.79 -2.78; P 1.25 2.60 0.91; Ru -2.70 0.81 -1.18; P -0.03 1.14 2.94; P 2.28 1.53 -1.99; Ru -0.23 -3.15 -1.48"}, "moving_most_across_the_top": "P, 4.3 Å from the guest", "at_the_end": {"neighbours": {"P": {"count": 1, "shortest_Å": 2.57, "mean_Å": 2.57}, "Ru": {"count": 10, "shortest_Å": 2.52, "mean_Å": 2.73}}, "charge_e": 1.58, "volume_Å³": 4.8, "moment_μB": 0.0}, "jump_Å": 2.26, "neighbours_left_behind": 5, "other_atoms_that_moved_over_1_Å": ["P 2.3", "Ru 1.4"], "band": [[0.0, 0.0], [1.2, 0.67], [1.9, 1.76], [1.7, 1.64], [1.3, 0.49], [1.6, 1.35], [2.3, 1.24]], "band's_warnings": ["neb_end_point"], "other_bands'_tops_eV": ["2.13 (unfinished)", "2.54 (unfinished)", "2.74 (unfinished)", "3.40 (unfinished)", "3.47 (unfinished)"], "moved_with_spin": false, "rise_in_the_cell's_pressure_from_start_to_top_GPa": 1.11}}, {"cell": 3, "solution_energy_eV": {"PBEsol": 0.76, "RPBE": 0.78}, "barrier_eV": {"PBEsol": 0.55, "RPBE": 0.55}, "top_over_the_element_eV": {"RPBE": 1.33}, "end_over_start_eV": {"PBEsol": -0.14, "RPBE": -0.13}, "log10_of_the_hop's_rate_per_s": {"100 °C": {"r²SCAN": 3.5, "PBEsol": 5.5, "RPBE": 5.5, "spread": 2.0}, "400 °C": {"r²SCAN": 7.9, "PBEsol": 9.0, "RPBE": 9.1, "spread": 1.2}}, "in_r²SCAN": {"start's_distance_from_the_void_Å": 0.3, "at_the_start": {"neighbours": {"P": {"count": 3, "shortest_Å": 2.42, "mean_Å": 2.72}, "Ru": {"count": 9, "shortest_Å": 2.42, "mean_Å": 2.59}}, "charge_e": 1.6, "volume_Å³": 4.3, "moment_μB": 0.0, "atoms_near": "Ru 0.66 -2.23 -0.68; P -0.99 2.19 0.31; Ru -0.99 1.29 -1.89; Ru 0.83 -1.18 2.04; Ru 1.39 2.09 -0.24; Ru -1.99 -1.45 -0.82; Ru -1.91 -0.43 1.72; Ru 0.09 1.52 2.22; Ru 2.66 -0.51 -0.01; Ru 1.48 -0.07 -2.35; P -0.73 -0.87 -2.63; P -0.86 -2.52 1.05; P 2.30 0.92 1.72; Ru -3.14 1.22 0.09"}, "host_atoms_displaced_over_1_Å_at_the_start": {}, "rise_in_the_cell's_pressure_on_insertion_GPa": 2.36, "estimated_change_at_a_relaxed_volume_eV": {"solution_energy": -0.08, "barrier": 0.02}, "at_the_top": {"neighbours": {"P": {"count": 1, "shortest_Å": 2.42, "mean_Å": 2.42}, "Ru": {"count": 10, "shortest_Å": 2.42, "mean_Å": 2.65}}, "charge_e": 1.59, "volume_Å³": 4.4, "moment_μB": 0.0}, "moving_most_across_the_top": "Ru, 2.4 Å from the guest", "at_the_end": {"neighbours": {"P": {"count": 2, "shortest_Å": 2.58, "mean_Å": 2.64}, "Ru": {"count": 10, "shortest_Å": 2.55, "mean_Å": 2.85}}, "charge_e": 1.61, "volume_Å³": 5.1, "moment_μB": 0.0}, "jump_Å": 2.14, "neighbours_left_behind": 5, "other_atoms_that_moved_over_1_Å": ["Ru 2.3", "P 1.4", "Ru 1.4", "P 1.3", "P 1.1", "Ru 1.1"], "band": [[0.0, 0.0], [0.1, 0.43], [0.2, 0.37], [0.1, 0.73], [0.4, 0.37], [0.6, -0.05], [0.8, 0.07], [0.8, 0.11], [1.5, 0.19], [2.0, 0.18], [2.1, -0.06]], "band's_warnings": ["neb_end_point"], "other_bands'_tops_eV": ["0.76", "0.78", "1.03 (unfinished)", "1.26 (unfinished)"], "moved_with_spin": false, "rise_in_the_cell's_pressure_from_start_to_top_GPa": -0.31}}, {"cell": 3, "took_the_site_of_a_host_atom": "Ru", "solution_energy_eV": {"r²SCAN": 0.1, "PBEsol": 0.07, "RPBE": 0.13}, "barrier_eV": {"r²SCAN": 1.01, "PBEsol": 1.22, "RPBE": 0.95}, "top_over_the_element_eV": {"r²SCAN": 1.11, "PBEsol": 1.29, "RPBE": 1.08}, "end_over_start_eV": {"r²SCAN": 0.72, "PBEsol": 0.97, "RPBE": 0.75}, "log10_of_the_hop's_rate_per_s": {"100 °C": {"r²SCAN": -0.8, "PBEsol": -3.5, "RPBE": 0.0, "spread": 3.5}, "400 °C": {"r²SCAN": 5.6, "PBEsol": 4.0, "RPBE": 6.0, "spread": 2.0}}, "in_r²SCAN": {"start's_distance_from_the_void_Å": 1.5, "at_the_start": {"neighbours": {"P": {"count": 2, "shortest_Å": 2.7, "mean_Å": 2.74}, "Ru": {"count": 11, "shortest_Å": 2.57, "mean_Å": 2.83}}, "charge_e": 1.61, "volume_Å³": 4.9, "moment_μB": 0.0}, "host_atoms_displaced_over_1_Å_at_the_start": {"P": 1, "Ru": 2}, "rise_in_the_cell's_pressure_on_insertion_GPa": 2.5, "estimated_change_at_a_relaxed_volume_eV": {"solution_energy": -0.09, "barrier": -0.17}, "at_the_top": {"neighbours": {"P": {"count": 2, "shortest_Å": 2.37, "mean_Å": 2.64}, "Ru": {"count": 9, "shortest_Å": 2.51, "mean_Å": 2.84}}, "charge_e": 1.6, "volume_Å³": 5.2, "moment_μB": 0.0}, "moving_most_across_the_top": "the guest", "at_the_end": {"neighbours": {"P": {"count": 1, "shortest_Å": 2.5, "mean_Å": 2.5}, "Ru": {"count": 8, "shortest_Å": 2.55, "mean_Å": 2.65}}, "charge_e": 1.59, "volume_Å³": 4.9, "moment_μB": 0.0}, "jump_Å": 2.67, "neighbours_left_behind": 8, "other_atoms_that_moved_over_1_Å": ["Ru 1.4", "Ru 1.2", "Ru 1.2", "P 1.1"], "band": [[0.0, 0.0], [0.0, 0.26], [0.1, 0.76], [0.2, 0.51], [0.4, 0.41], [0.4, 0.6], [0.4, 0.29], [0.8, 0.53], [1.8], [2.5, 0.6], [2.7, 0.44]], "other_bands'_tops_eV": ["1.55 (unfinished)", "3.13 (unfinished)", "3.19 (unfinished)"], "moved_with_spin": false, "rise_in_the_cell's_pressure_from_start_to_top_GPa": 1.75}}], "run_times": ["a search for paths on the learned potential PET-MAD-S 1.6 (101 atoms): 4,028 s on 16 vCPUs (AMD EPYC).", "r²SCAN relaxations and elastic bands in our DFT code, for a guest in a void, 12 runs (101 atoms): 52 to 269 s each on one H100.", "searches for saddles and their ends with a learned potential, and not DFT, 6 runs (101 atoms): 110 to 225 s each on one shared H100.", "searches for lower electronic states, and single points in r²SCAN, PBEsol and RPBE, in our DFT code, 7 runs (100 to 101 atoms): 36 to 96 s each on one H100.", "r²SCAN relaxation of an element's crystal in our DFT code (2 atoms): 7 s on 8 vCPUs (AMD EPYC).", "PBEsol relaxation of an element's crystal in our DFT code (2 atoms): 6 s on 8 vCPUs (AMD EPYC).", "RPBE relaxation of an element's crystal in our DFT code (2 atoms): 7 s on 8 vCPUs (AMD EPYC).", "searches for lower electronic states, and single points in r²SCAN, PBEsol and RPBE, in our DFT code, 2 runs (100 atoms): 35 to 36 s each on one H200."]}